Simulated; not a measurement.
{"formula": "Y2Sc2C2N", "space_group": "C2/m", "property": "relaxed structure and formation energy", "method": {"name": "r²SCAN", "program": "dft", "known_error": "On alloys and other crystals with few anions or none in our tests, it missed measured formation enthalpies by 0.05 eV per atom and volumes by 1.5% on average. Its competing phases and elements may have used any of our builds. Put on one zero, their energies agreed within 0.13 meV per atom in nine of ten, but about one magnetic run in fifty ended in another state."}, "notes": ["A learned potential took the relaxation's first steps, and DFT finished it. No distortion of lower symmetry was looked for, except any that an order of spins or orbitals brings, so the crystal may be unstable against one.", "The hull is built from a list of measured and predicted phases of these elements, in the same method. Most of those were relaxed by a learned potential and then loosely by DFT, which in a few left the potential's cell as it was.", "In our tests the cohesive energies of 22 transition metals missed by 0.4 eV per atom on average, and a compound carries its elements' errors in proportion.", "The states at the Fermi level are averaged over about 0.1 eV.", "Our list of phases has no other structure of this formula, so none was compared.", "r²SCAN can give a metal moments that are too large, or that the real one lacks, and can choose the wrong order."], "caution": "Some of these results are doubtful; see the notes after them.", "values": {"formation_energy_eV_per_atom": -0.888, "energy_above_hull_meV_per_atom": 95, "cohesive_energy_eV_per_atom": 6.08, "band_gap_eV": 0.0, "states_at_fermi_level_per_eV_per_atom": 0.09, "unenhanced_sommerfeld_coefficient_mJ_per_K2_per_mol_of_atoms": 0.21, "density_g_per_cm3": 4.41, "volume_Å3_per_atom": 16.44, "magnetic_order": "ferromagnetic", "kind_of_order_is_decided_in_this_method": false, "net_moment_μB_per_formula_unit": 0.95, "dimensions_of_bonding": 3, "is_polar": false, "nearest_neighbours_Å": {"Sc–N": 2.21, "Sc–C": 2.22, "Y–C": 2.44}, "neighbours": {"Y": "3 C (1 at 2.44 and 2 at 2.61 Å), 2 N at 2.53 Å, 7 Sc (3 at 3.22, 2 at 3.49 and 2 at 3.58 Å) and 5 Y (2 at 3.54, 2 at 3.55 and 1 at 3.62 Å)", "Sc": "1 N at 2.21 Å, 3 C (2 at 2.22 and 1 at 2.30 Å), 4 Sc (2 at 3.10 and 2 at 3.54 Å) and 7 Y (3 at 3.22, 2 at 3.49 and 2 at 3.58 Å)", "C": "3 Sc (2 at 2.22 and 1 at 2.30 Å) and 3 Y (1 at 2.44 and 2 at 2.61 Å)", "N": "2 Sc at 2.21 Å (180° apart) and 4 Y at 2.53 Å"}, "lowest_mixture_of_other_formulas": [{"formula": "Y2C", "space_group": "R-3m", "share_of_atoms": 0.364, "formation_energy_eV_per_atom": -0.418, "structure_is_from": "the Materials Project"}, {"formula": "ScN", "space_group": "Fm-3m", "share_of_atoms": 0.286, "formation_energy_eV_per_atom": -2.18, "structure_is_from": "the Materials Project"}, {"formula": "Sc4C3", "space_group": "I-43d", "share_of_atoms": 0.25, "formation_energy_eV_per_atom": -0.641, "structure_is_from": "the Materials Project"}, {"formula": "Y3C4", "space_group": "P4/mnc", "share_of_atoms": 0.1, "formation_energy_eV_per_atom": -0.475, "structure_is_from": "the Materials Project"}], "energy_above_that_mixture_meV_per_atom": 95}, "structure": {"cell": {"a": 12.072, "b": 3.545, "c": 5.793, "beta": 111.81}, "sites": [["Y", "4i", 0.3757, 0, 0.7038], ["Sc", "4i", 0.1423, 0, 0.8468], ["C", "4i", 0.2744, 0, 0.2534], ["N", "2a", 0, 0, 0]], "relaxed_in": "r²SCAN", "before_relaxation": {"source": "a calculated one from the Alexandria database", "space_group": "C2/m", "cell": {"a": 12.134, "b": 3.551, "c": 5.816, "beta": 112.02}, "sites": [["Y", "4i", 0.3753, 0, 0.7041], ["Sc", "4i", 0.1424, 0, 0.8463], ["C", "4i", 0.2736, 0, 0.2528], ["N", "2a", 0, 0, 0]]}}, "notes_on_the_results": {"notes": ["Through its 3 C and 2 N, Y shares edges with 5 Y and 3 Sc, and corners with 2 Y (Y–N–Y 180°) and 7 Sc. Through its 3 C and 1 N, Sc shares edges with 3 Y and 2 Sc, and corners with 7 Y and 3 Sc (Sc–C/N–Sc 106 to 180°).", "The formation energy is relative to hcp Y (ferromagnetic in r²SCAN, unlike the real metal; the moments lower that metal by about 40 meV per Y atom), hcp Sc (ferromagnetic in r²SCAN, unlike the real metal; the moments lower that metal by about 40 meV per Sc atom), graphite and N₂ molecules.", "The magnetic order is undecided, since a rougher run with opposed spins, which are slight within the atomic spheres, ended near or below parallel spins and wasn't followed up.", "It has no gap, as the valence and conduction bands overlap, by at least 0.58 eV."]}, "run_times": {"relaxation_and_ground_state": ["The learned potential PET-MAD, first guess at the structure, which DFT may not use (7 atoms): 16 s on 4 vCPUs (AMD EPYC).", "r²SCAN single point, 6 runs (7 atoms): from 13 s (80 k-points, spin-polarised) to 45 s (288 k-points, spin-polarised, light settings) on 4 vCPUs (Intel Xeon), summing to 3.0 min.", "r²SCAN single point, 7 runs: from 7 s (7 atoms, 972 k-points) to 29 s (7 atoms, 972 k-points, spin-polarised) on 16 vCPUs, summing to 1.9 min.", "r²SCAN relaxation, 3 runs (7 atoms, 6 steps): from 10 s (384 k-points) to 44 s (972 k-points) on 16 vCPUs (Intel Xeon), summing to 76 s.", "r²SCAN single point with band energies, 4 runs (7 atoms, 972 k-points, spin-polarised): from 14 s (bands at 30 k-points) to 50 s (bands at 516 k-points) on 16 vCPUs (Intel Xeon), summing to 1.9 min.", "Together these used 94 vCPU-minutes."]}}